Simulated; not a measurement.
{"formula": "YPt2ZnGa2", "space_group": "P-3m1", "property": "electric field gradients and quadrupole couplings", "method": {"name": "r²SCAN", "program": "dft", "known_error": "These runs use's own PAW data, which differ from the ground state's."}, "notes": ["The gradients are for atoms at rest. Vzz is the tensor's principal value of largest size. A coupling is the size of eQVzz/h, for the isotope's tabulated quadrupole moment Q (Stone, IAEA, INDC(NDS)-0833, 2021).", "Spin–orbit coupling is left out, which can move the gradients at and beside Pt. In our tests it moved some heavy elements' by next to nothing, and Bi's in Bi₂Se₃ by over half.", "We haven't compared a gradient at Pt with measurement, so the known error doesn't cover it."], "caution": "Some of these results are doubtful; see the notes after them.", "values": {"sites": {"Y": {"Vzz_1e21_V_per_m2": -2.47, "asymmetry": 0.0}, "Pt": {"Vzz_1e21_V_per_m2": 16.1, "asymmetry": 0.0, "Vzz_axis": "along c (towards a neighbouring Ga)"}, "Zn": {"Vzz_1e21_V_per_m2": 0.71, "asymmetry": 0.0, "isotope": "67Zn", "quadrupole_coupling_size_MHz": 2.1, "highest_NQR_line_MHz": 0.631}, "Ga": {"Vzz_1e21_V_per_m2": 8.76, "asymmetry": 0.0, "isotope": "69Ga", "quadrupole_coupling_size_MHz": 36.2, "highest_NQR_line_MHz": 18.1}}}, "structure": {"cell": {"a": 4.321, "c": 6.528}, "sites": [["Y", "1a", 0, 0, 0], ["Pt", "2d", "1/3", "2/3", 0.2915], ["Zn", "1b", 0, 0, 0.5], ["Ga", "2d", "1/3", "2/3", 0.7042]], "relaxed_in": "r²SCAN", "starting_structure": "a calculated one from the Alexandria database"}, "ground_state": {"method": "r²SCAN", "program": "dft", "energy_above_hull_meV_per_atom": 43, "magnetic_order": "none"}, "notes_on_the_results": {"notes": ["By Löwdin's projections in the DFT code, Pt's d orbitals hold 9.07 electrons, and dxy + dx²−y² − (dxz + dyz)/2 − dz² is −0.05, with z along the axis of Vzz. These counts move charge from anions to cations, so they compare only between sites with like neighbours, and to about 0.03 electron. A positive imbalance makes Vzz more positive, but uneven p orbitals, which aren't counted, often outweigh it.", "The gradient at Pt is what is left of large parts that cancel.", "At Y, Zn and Ga, a coarser mesh of k-points may change the gradient by up to a quarter, or by 0.04 × 10²¹ V/m² where it is small."]}, "run_times": {"this_property": ["r²SCAN single point with electric field gradients (6 atoms, 4,500 k-points): 47 s on 4 vCPUs (Intel Xeon).", "r²SCAN single point with electric field gradients on a coarser k-mesh as a check (6 atoms, 2,250 k-points): 39 s on 4 vCPUs (Intel Xeon).", "r²SCAN single point (6 atoms, 972 k-points): 18 s on 4 vCPUs (AMD EPYC).", "Together these used 6.9 vCPU-minutes."]}}